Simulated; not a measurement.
{"formula": "FePdAs", "space_group": "P2_1/m", "property": "altermagnetism and spin splitting", "method": {"name": "r²SCAN", "program": "dft", "known_error": "Its classing of a given order agreed with a second analysis for all 137 antiferromagnets in our tests, so it is as sure as the calculated order and structure."}, "notes": ["These values belong to the calculated collinear order, which may well not be the real one, and another order would have others.", "The remaining notes are on the crystal's structure and ground state.", "r²SCAN puts the magnetic metals Cr, Fe and Co too low in energy beside many of their compounds, so one that has been made can seem unstable, most of all where that element is among its competing phases.", "In square sheets of Fe in tetrahedra, r²SCAN gives moments that are too large, and often a gap. Real crystals with such sheets are mostly metals, with smaller moments or, as in FeSe and LiFeAs, no magnetic order.", "r²SCAN can give a metal moments that are too large, or that the real one lacks, and can choose the wrong order."], "caution": "The crystal's structure or ground state is in some doubt; see the notes after the results.", "values": {"is_altermagnet": false, "largest_spin_moment_within_a_sphere_μB": 2.63}, "structure": {"cell": {"a": 3.841, "b": 3.681, "c": 6.251, "beta": 96.36}, "sites": [["Fe", "2e", 0.2229, 0.25, 0.0008], ["Pd", "2e", 0.6982, 0.25, 0.6603], ["As", "2e", 0.761, 0.25, 0.2595]], "relaxed_in": "r²SCAN", "starting_structure": "a calculated one from the Alexandria database"}, "ground_state": {"method": "r²SCAN", "program": "dft", "energy_above_hull_meV_per_atom": 51, "magnetic_order": "antiferromagnetic"}, "notes_on_the_results": {"notes": ["In the calculated order, spins are parallel out to 2.51 Å, and opposed in all of the Fe–Fe pairs at 2.82 Å and in none at 3.68 Å. The real crystal's pattern can be another.", "It isn't an altermagnet, since a translation takes one spin's atoms to the other's, which makes the two spins' bands the same at every k-point. None of the orders that were searched is one.", "The remaining notes are on the crystal's structure and ground state.", "The crystal's relaxation began in space group P4/nmm with 6 atoms in the primitive cell, and didn't keep that symmetry.", "Another structure of this formula, one built by analogy in space group P-62m, lies 9 meV per atom below the crystal.", "Against the structure on which the magnetic orders were first compared, the lowest one's relaxation strains the crystal by up to 6.0% and shifts atoms by up to 0.24 Å."]}}